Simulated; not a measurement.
{"formula": "RbV3Sb5", "space_group": "P6/mmm", "property": "magnetic ground state among collinear orders", "method": {"name": "r²SCAN+rVV10", "program": "dft", "known_error": "On metals of V to Ni other than oxides and halides in our tests, it told rightly whether a magnet has a net moment or is an antiferromagnet in 82 of 96, made strong magnets' net moments 14% too large on average, and gave moments to 13 of 22 that have no magnetic order. Its competing phases and elements may have used any of our builds. Put on one zero, their energies agreed within 0.13 meV per atom in nine of ten, but about one magnetic run in fifty ended in another state."}, "notes": ["The moments are spins alone, and a site's is that within a sphere whose radius is about 0.4 of its atom's shortest bond.", "The values with spin–orbit coupling rest on a further run, with no atom moved and the spins started along c. All the others leave it out.", "The polarisation is averaged over about 0.1 eV.", "Moments that are too large can reverse the polarisation's sign, as they do in iron.", "In our tests, without rVV10, r²SCAN made most magnetic metals' net moments too large, a few by over half. A weak moment can be several times too large, and even a large one may not be real."], "caution": "Some of these results are doubtful; see the notes after them.", "structure": {"cell": {"a": 5.456, "c": 9.201}, "sites": [["Rb", "1a", 0, 0, 0], ["V", "3g", 0.5, 0, 0.5], ["Sb", "1b", 0, 0, 0.5], ["Sb", "4h", "1/3", "2/3", 0.2519]], "relaxed_in": "r²SCAN+rVV10", "starting_structure": "a calculated one from the Open Quantum Materials Database"}, "values": {"magnetic_order": "ferrimagnetic", "kind_of_order_is_decided_in_this_method": false, "net_moment_μB_per_formula_unit": 0.48, "magnetisation_T": 0.024, "site_moments_μB": {"V": [0.83, -1.17]}, "spin_polarisation_at_fermi_level_percent": 34, "with_spin_orbit": {"sizes_of_spin_moments_μB": {"V": {"from": 0.86, "to": 1.21}}, "net_spin_moment_μB_per_formula_unit": 0.51}, "without_it_on_the_same_k_points": {"sizes_of_spin_moments_μB": {"V": {"from": 0.86, "to": 1.21}}, "net_spin_moment_μB_per_formula_unit": 0.53}, "list_of_orders": [{"order": "the ground state's order (spins opposed in 2/3 of the V–V pairs at 2.72 Å and none at 9.15 Å)", "energy_meV_per_magnetic_atom": -35}, {"order": "spins opposed in all of the V–V pairs at 2.72 Å and all at 9.15 Å (0.8 μB on only 2/3 of the V)", "energy_meV_per_magnetic_atom": -8.2}, {"order": "spins opposed in none of the V–V pairs at 2.72 Å and all at 9.15 Å (0.2 μB on V)", "energy_meV_per_magnetic_atom": -1.2}, {"order": "parallel spins (0.2 μB on V)", "energy_meV_per_magnetic_atom": 0}]}, "ground_state": {"method": "r²SCAN+rVV10", "program": "dft", "energy_above_hull_meV_per_atom": 6}, "notes_on_the_results": {"notes": ["By their coarse meshes of k-points, the list's energies can be several meV off.", "The magnetic order is undecided, since most of the net moment is that of V spins, alone or in chains or layers, on which the other spins' couplings largely cancel, and no order was obtained that differs only in that these alternate. The values are for the one that ends lowest. Spins are opposed in 2/3 of the V–V pairs at 2.73 Å.", "This is the lowest state found from seven collinear starts. The list's distances and energies, per V, are from rougher runs with fewer k-points, on the structure relaxed from parallel spins. With the two compared states relaxed and with the full k-points, this state lies 40 meV per V below parallel spins. The list leaves out the state without moments, which lies at +4.9.", "This order opposes as many of the nearest spins as it can, but they form triangles, whose three spins can't all be opposed. So a non-collinear order, which this search leaves out, may be lower.", "In its magnetic order, a distortion strains the crystal by up to 0.5% and shifts atoms by up to 0.01 Å, which is averaged out in the structure that is given."]}}